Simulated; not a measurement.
{"formula": "Ca2Pd3Sb2", "space_group": "C2/m", "property": "electric field gradients and quadrupole couplings", "method": {"name": "r²SCAN", "program": "our DFT code", "known_error": "In our tests on 74 crystals, 83 quadrupole couplings of various elements lay typically 10% from the measured ones, and within 25% four times in five, though small ones can be far off."}, "notes": ["The gradients are for atoms at rest. Vzz is the tensor's principal value of largest size. A coupling is the size of eQVzz/h, for the isotope's tabulated quadrupole moment Q (Stone, IAEA, INDC(NDS)-0833, 2021). A site's number counts its element's sites in the structure's order.", "Spin–orbit coupling is left out, which can move the gradients at and beside Sb. In our tests it moved some heavy elements' by next to nothing, and Bi's in Bi₂Se₃ by over half."], "caution": "Some of these results are doubtful; see the notes after them.", "structure": {"cell": {"a": 10.883, "b": 4.356, "c": 6.961, "beta": 112.6}, "sites": [["Ca", "4i", 0.3659, 0, 0.247], ["Pd", "2a", 0, 0, 0], ["Pd", "4i", 0.1153, 0, 0.4351], ["Sb", "4i", 0.351, 0, 0.7697]], "relaxed_in": "r²SCAN", "starting_structure": "a calculated one from the Alexandria database"}, "values": {"sites": {"Ca": {"Vzz_1e21_V_per_m2": 1.52, "asymmetry": 0.24, "isotope": "43Ca", "quadrupole_coupling_size_MHz": 1.5, "highest_NQR_line_MHz": 0.32}, "Pd1": {"Vzz_1e21_V_per_m2": 5.48, "asymmetry": 1.0, "isotope": "105Pd", "quadrupole_coupling_size_MHz": 87.4, "highest_NQR_line_MHz": 23.1}, "Pd2": {"Vzz_1e21_V_per_m2": 2.65, "asymmetry": 0.59, "isotope": "105Pd", "quadrupole_coupling_size_MHz": 42.2, "highest_NQR_line_MHz": 12.0}, "Sb": {"Vzz_1e21_V_per_m2": -14.4, "asymmetry": 0.85, "Vzz_axis": "at 58° to its shortest bond (to Pd)", "isotope": "121Sb", "quadrupole_coupling_size_MHz": 189, "highest_NQR_line_MHz": 51.1}}}, "ground_state": {"method": "r²SCAN", "program": "our DFT code", "energy_above_hull_meV_per_atom": 91, "magnetic_order": "none"}, "notes_on_the_results": {"notes": ["By Löwdin's projections, Sb's p orbital along the axis of Vzz holds 1.36 electrons, and the two across it 1.18 each on average. These counts move charge from anions to cations, so they compare only between sites with like neighbours, and to about 0.03 electron. In our tests an imbalance of under 0.2 electron followed the gradient poorly.", "The gradient at Pd1 and Pd2 is what is left of large parts that cancel. In our repeats of gradients over 0.3 × 10²¹ V/m² that passed our other checks, our DFT code's and VASP's sizes differed by over a quarter at 3 of 36 sites of Pd and 12 of 55 of Pt.", "At Ca, Pd1 and Pd2, a coarser mesh of k-points may change the gradient by up to a quarter, or by 0.04 × 10²¹ V/m² where it is small.", "Where the asymmetry is near 1, Vzz's sign and axis say little."]}, "run_times": {"this_property": ["Our DFT code, r²SCAN single point with electric field gradients, 2 runs (7 atoms): 24 s (1,200 k-points) and 39 s (2,800 k-points) on 16 vCPUs (Intel Xeon).", "Our DFT code, r²SCAN single point (7 atoms, 576 k-points): 51 s on 4 vCPUs (Intel Xeon).", "Together these used 20 vCPU-minutes."]}}